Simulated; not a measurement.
{"formula": "Rb4Cu3PuCl12", "space_group": "Fmmm", "property": "relaxed structure and formation energy", "method": {"name": "r²SCAN+U+rVV10 (U = 3 eV on Cu)", "program": "dft", "known_error": "On oxides, oxysalts and halides of mono- and divalent Cu in our tests, each left out of the fit of its elements' energies, it missed measured formation enthalpies by 0.02 eV per atom on average."}, "notes": ["A learned potential took the relaxation's first steps, and DFT finished it. No distortion of lower symmetry was looked for, except any that an order of spins or orbitals brings, so the crystal may be unstable against one.", "The values with spin–orbit coupling rest on a further run, with no atom moved and the spins started along c. All the others leave it out. With Pa to Cm we haven't tested the coupling's effect on the formation energy against measurement, and it can differ much between functionals and between programs.", "The hull is built from a list of measured and predicted phases of these elements, in the same method. Most of those were relaxed by a learned potential and then loosely by DFT, which in a few left the potential's cell as it was.", "The energies of the metals with a U, and of O₂, F₂ and Cl₂, each have a shift that is fitted to measured formation enthalpies.", "The density takes Pu's mass number as 244.", "A label such as Rb1 counts that element's sites, in the structure's order.", "Our list of phases has no other structure of this formula, so none was compared.", "A partly filled 5f shell has several states in r²SCAN, and a calculation can end in one that is up to 0.1 eV per atom above the lowest, with another gap and another ranking of the magnetic orders. An order of the 5f electrons can distort a crystal far more here than it really does: in our tests it strained a cubic one by 3.5%.", "The moments on plutonium are the spins alone, without the orbital moment, which opposes the spin and is usually as large or larger. The real moments on plutonium, and their order, may be quite different, or they may vanish. With five 5f electrons plutonium's real moment is about 1 μB at most, and with six it is zero, so a larger spin here doesn't mean a larger real moment.", "Plutonium has no stable isotope, so this crystal is radioactive.", "Its two gaps alone don't show whether spin–orbit coupling has inverted the bands.", "r²SCAN+U+rVV10 can choose the wrong magnetic order, or give one to a crystal that really has none."], "caution": "Some of these results are doubtful; see the notes after them.", "values": {"formation_energy_eV_per_atom": -1.682, "energy_above_hull_meV_per_atom": 41, "band_gap_eV": 0.0, "states_at_fermi_level_per_eV_per_atom": 0.07, "unenhanced_sommerfeld_coefficient_mJ_per_K2_per_mol_of_atoms": 0.17, "density_g_per_cm3": 3.95, "volume_Å3_per_atom": 25.28, "magnetic_order": "ferrimagnetic", "kind_of_order_is_decided_in_this_method": true, "net_moment_μB_per_formula_unit": 3.01, "formation_energy_with_spin_orbit_eV_per_atom": -1.686, "band_gap_with_spin_orbit_eV": 0.06, "dimensions_of_bonding": 3, "is_polar": false, "nearest_neighbours_Å": {"Cu–Cl": 2.37, "Pu–Cl": 2.57, "Rb–Cl": 3.5}, "neighbours": {"Rb1 and Rb2": "12 Cl at 3.50 to 3.59 Å [RbCl₁₂ cuboctahedron]", "Cu1": "6 Cl (4 at 2.37 and 2 at 2.57 Å) [CuCl₆ octahedron]", "Cu2": "6 Cl (2 at 2.37, 2 at 2.57 and 2 at 2.59 Å) [CuCl₆ octahedron]", "Pu": "6 Cl (2 at 2.57 and 4 at 2.59 Å) [PuCl₆ octahedron]", "Cl1 and Cl3": "2 Cu at 2.37 to 2.59 Å (180° apart) and 4 Rb at 3.50 to 3.58 Å", "Cl2 and Cl4": "1 Cu at 2.37 to 2.57 Å, 1 Pu at 2.57 to 2.59 Å and 4 Rb at 3.50 to 3.59 Å"}, "lowest_mixture_of_other_formulas": [{"formula": "RbCuCl3", "space_group": "I4/mcm", "share_of_atoms": 0.45, "formation_energy_eV_per_atom": -1.385, "structure_is_from": "the Materials Project"}, {"formula": "Rb2PuCl5", "space_group": "Pnma", "share_of_atoms": 0.4, "formation_energy_eV_per_atom": -2.398, "structure_is_from": "the Materials Project"}, {"formula": "RbCu6Cl8", "space_group": "R-3", "share_of_atoms": 0.15, "formation_energy_eV_per_atom": -0.933, "structure_is_from": "Alexandria"}], "energy_above_that_mixture_meV_per_atom": 41}, "structure": {"cell": {"a": 10.274, "b": 13.985, "c": 14.076}, "sites": [["Rb", "8d", 0.25, 0, 0.25], ["Rb", "8e", 0.25, 0.25, 0], ["Cu", "4a", 0, 0, 0], ["Cu", "8c", 0, 0.25, 0.25], ["Pu", "4b", 0, 0, 0.5], ["Cl", "8f", 0.25, 0.25, 0.25], ["Cl", "8g", 0.2499, 0, 0], ["Cl", "16m", 0, 0.12, 0.1191], ["Cl", "16m", 0, 0.1291, 0.3681]], "relaxed_in": "r²SCAN+U+rVV10 (U = 3 eV on Cu)", "before_relaxation": {"source": "a calculated one from the Alexandria database", "space_group": "Im-3m", "cell": {"a": 10.172}, "sites": [["Rb", "8c", 0.25, 0.25, 0.25], ["Cu", "6b", 0, 0.5, 0.5], ["Pu", "2a", 0, 0, 0], ["Cl", "12d", 0.25, 0, 0.5], ["Cl", "12e", 0.2564, 0, 0]]}}, "notes_on_the_results": {"notes": ["The states at the Fermi level are averaged over about 0.1 eV. Its bands overlap so little that this average may be what gives it most of them, so they and the Sommerfeld coefficient are only rough.", "The crystal's structure is within 0.1 Å of space group I4/mmm.", "The crystal's relaxation began in space group Im-3m with 20 atoms in the primitive cell, and didn't keep that symmetry.", "Through its 6 Cl, each Cu shares corners with 4 Cu (Cu–Cl–Cu 180°) and 2 Pu. Through its 6 Cl, Pu shares corners with 6 Cu. That count leaves out Rb.", "The formation energy is relative to bcc Rb, Cu's fitted energy, distorted δ-Pu (not its usual form, antiferromagnetic in r²SCAN+rVV10, unlike the real metal) and Cl₂'s fitted energy.", "Against the structure on which the magnetic orders were first compared, the lowest one's relaxation strains the crystal by up to 2.7% and shifts atoms by up to 0.11 Å.", "Occupations of the d shells' natural orbitals, out of 1 for each spin, with U = 3 eV on Cu: Cu2, majority 1.00 × 3, 0.99 × 2 and minority 1.00 × 3, 0.93, 0.89; Cu1, majority 1.00 × 3, 0.99 × 2 and minority 1.00 × 3, 0.98, 0.59.", "The electrons with a U may settle in several states, and this is the lowest that a search found in this cell. The orbitals with a U have less symmetry than the starting structure, and the atoms were free to follow.", "Any gap is under 0.05 eV, as the valence and conduction bands touch or nearly do. They are at most 0.03 eV apart. r²SCAN puts the filled 5f levels of plutonium too high and the empty ones too low, which can close a gap, and then makes its magnetic order unreliable.", "The crystal comes out as a metal with its U, which suits insulators: a U favours moments, and an order of charges or orbitals that would open a gap can be missed."]}, "run_times": {"relaxation_and_ground_state": ["The learned potential PET-OMat, first guess at the structure, which DFT may not use (20 atoms): 14 s on 4 vCPUs (AMD EPYC).", "r²SCAN+U+rVV10 single point (20 atoms, 3×3×3 k-mesh, spin-polarised): 90 s on 4 vCPUs (Intel Xeon).", "r²SCAN+U+rVV10 single point, 31 runs (spin-polarised): from 11 s (20 atoms, 4×4×4 k-mesh, light settings) to 12 min (40 atoms, 96 k-points) on 16 vCPUs, summing to 90 min.", "r²SCAN+U+rVV10 relaxation, 8 runs (spin-polarised): from 2.5 min (20 atoms, 5×5×5 k-mesh, 5 steps) to 28 min (40 atoms, 48 k-points, 9 steps) on 16 vCPUs (Intel Xeon), summing to 2.1 h.", "r²SCAN+U+rVV10 search for the lowest filling of the orbitals (20 atoms, 4 k-points, spin-polarised, light settings): 2.1 min on 4 vCPUs (Intel Xeon).", "r²SCAN+U+rVV10 search for the lowest filling of the orbitals (40 atoms, 4 k-points, spin-polarised, light settings): 13 min on 16 vCPUs (Intel Xeon).", "r²SCAN+U+rVV10 single point with band energies, 3 runs (20 atoms, 192 k-points, spin-polarised): from 9.6 min (bands at 15 k-points) to 11 min (bands at 96 k-points) on 16 vCPUs (Intel Xeon), summing to 31 min.", "r²SCAN+U+rVV10 single point with density of states (20 atoms, 45 k-points, 360-point k-mesh for the density of states, spin-polarised): 3.0 min on 16 vCPUs (Intel Xeon).", "r²SCAN+U+rVV10+SOC single point with density of states (20 atoms, 45 k-points, 360-point k-mesh for the density of states): 13 min on 16 vCPUs (Intel Xeon).", "r²SCAN+U+rVV10+SOC single point with band energies, 2 runs (20 atoms, 45 k-points): 6.2 min (bands at 15 k-points) and 44 min (with a search for the band edges over many further k-points) on 16 vCPUs (Intel Xeon).", "Together these used 88 vCPU-hours."]}}